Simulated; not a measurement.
{"formula": "HfTi2AuC", "space_group": "P4/mmm", "property": "Mössbauer parameters", "of": {"nucleus": "197Au"}, "method": {"name": "r²SCAN", "program": "dft", "known_error": "Those of linear gold(I) were 11 to 38% too small, and those of square-planar gold(III) up to 1.9 mm/s off, most of all where the measured one is near zero."}, "notes": ["Spin–orbit coupling is left out, which can move the gradients at and beside Hf and Au. In our tests it moved some heavy elements' by next to nothing, and Bi's in Bi₂Se₃ by over half.", "The line was fitted to shifts from −1.47 to +2.45 mm/s, so one outside that range may be further off."], "structure": {"cell": {"a": 4.185, "c": 4.421}, "sites": [["Hf", "1a", 0, 0, 0], ["Ti", "2e", 0, 0.5, 0.5], ["Au", "1c", 0.5, 0.5, 0], ["C", "1b", 0, 0, 0.5]], "relaxed_in": "r²SCAN", "starting_structure": "a calculated one from the Alexandria database"}, "values": {"sites": {"Au": {"isomer_shift_mm_per_s": null, "quadrupole_splitting_mm_per_s": 0.25, "Vzz_1e21_V_per_m2": 2.33, "asymmetry": 0, "Vzz_axis": "along c"}}}, "ground_state": {"method": "r²SCAN", "program": "dft", "energy_above_hull_meV_per_atom": 33, "magnetic_order": "none"}, "notes_on_the_results": {"notes": ["The parameters are for atoms at rest. Velocities are for the γ ray of 77.3 keV. The splitting has the sign of eQVzz, for the ground level's tabulated quadrupole moment Q of +547 mb (Stone, IAEA, INDC(NDS)-0833, 2021).", "At Au the isomer shift comes out as +4.26 mm/s.", "By Löwdin's projections in the DFT code, Au's d orbitals hold 9.48 electrons, and dxy + dx²−y² − (dxz + dyz)/2 − dz² is −0.04, with z along the axis of Vzz. These counts move charge from anions to cations, so they compare only between sites with like neighbours, and to about 0.03 electron. A positive imbalance makes Vzz more positive, but uneven p orbitals, which aren't counted, often outweigh it.", "The isomer shift is against a source in Pt, from the density at the nucleus by a straight line that is fitted to the measured shifts of 12 sites. It misses those by nearly a fifth of their range, so the shift isn't given as a value."]}, "run_times": {"this_property": ["r²SCAN single point with electric field gradients (5 atoms, 5,096 k-points): 79 s on 4 vCPUs (Intel Xeon).", "r²SCAN single point with electric field gradients on a coarser k-mesh as a check (5 atoms, 2,420 k-points): 17 s on 4 vCPUs (Intel Xeon).", "r²SCAN single point (5 atoms, 1,134 k-points): 14 s on 4 vCPUs (AMD EPYC).", "Together these used 7.3 vCPU-minutes."]}}